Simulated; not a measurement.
{"formula": "Ta2FeB2", "space_group": "P4/mbm", "property": "Raman spectrum", "method": {"name": "harmonic modes at Γ, from force constants by displacements in r²SCAN", "program": "The DFT code, with our own scripts for the modes and their symmetries", "known_error": "In our tests on 8 metals, half of 23 measured Raman lines were met within 2.1%, but three were 13 to 15% off."}, "notes": ["Only a few kinds of bond are examined in naming a mode's motion, so it may also stretch others.", "The lines' areas aren't calculated.", "Scattering by magnons is left out.", "The k-points can move a metal's low modes far: in our tests a denser mesh raised one by half in one metal, and made a large imaginary one real in another.", "The values leave out spin–orbit coupling.", "The remaining notes are on the crystal's structure and ground state.", "r²SCAN can give a metal moments that are too large, or that the real one lacks, and can choose the wrong order."], "caution": "Some of these results are doubtful; see the notes after them.", "structure": {"cell": {"a": 5.884, "c": 3.252}, "sites": [["Ta", "4g", 0.1811, 0.6811, 0], ["Fe", "2b", 0, 0, 0.5], ["B", "4h", 0.3916, 0.8916, 0.5]], "relaxed_in": "r²SCAN", "starting_structure": "a calculated one from the Materials Project"}, "values": {"lines_allowed_by_symmetry": 8, "strongest_line_cm-1": null, "strongest_line_percent_of_area": null, "strongest_line_efficiency_1e-9_per_cm_per_sr": null, "total_efficiency_1e-9_per_cm_per_sr": null, "lines": [{"frequency_cm-1": 126, "symmetry": "B1g", "kinetic_energy_and_motion": "Ta 98%"}, {"frequency_cm-1": 161, "symmetry": "Eg", "kinetic_energy_and_motion": "Ta 100%"}, {"frequency_cm-1": 171, "symmetry": "A1g", "kinetic_energy_and_motion": "Ta 99%"}, {"frequency_cm-1": 219, "symmetry": "B2g", "kinetic_energy_and_motion": "Ta 100%"}, {"frequency_cm-1": 517, "symmetry": "B1g", "kinetic_energy_and_motion": "B 98%; turns B₂ groups"}, {"frequency_cm-1": 585, "symmetry": "Eg", "kinetic_energy_and_motion": "B 100%; turns B₂ groups"}, {"frequency_cm-1": 705, "symmetry": "A1g", "kinetic_energy_and_motion": "B 99%; stretches B–B"}, {"frequency_cm-1": 744, "symmetry": "B2g", "kinetic_energy_and_motion": "B 100%; stretches B–B"}], "optical_modes_by_where_symmetry_allows_them": {"Raman": "2A1g + 2B1g + 2B2g + 2Eg", "infrared": "2A2u + 5Eu", "neither Raman nor infrared": "A1u + 2A2g + 2B1u"}}, "ground_state": {"method": "r²SCAN", "program": "dft", "energy_above_hull_meV_per_atom": 0, "magnetic_order": "antiferromagnetic"}, "notes_on_the_results": {"notes": ["In r²SCAN the crystal has no gap, so any laser would be in resonance.", "A separate calculation of its harmonic spectrum, by frozen waves, found no imaginary mode at its own wavevectors."]}, "run_times": {"this_property": ["r²SCAN finite-difference Γ-point phonons with their ground state (10 atoms, 784 k-points, spin-polarised): 6.7 min on 16 vCPUs (AMD EPYC)."]}}